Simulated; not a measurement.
{"series": "Guests put into the same voids of amorphous NbN, in which only the guest changes", "guest": "P", "host": "amorphous NbN", "what": "One extra P atom, put in turn into each cell's roomiest void and the roomiest that lies 4.5 Å or more from that, and the lowest way that was found out of the place in which it comes to rest. That can be the site of a host atom, which it has pushed away. These are single hops, often uphill or with neighbours moving too, and not a path across the film.", "method": "Plane-wave PAW DFT in our DFT code, in neutral cells at the host's own lattice, with a Gaussian smearing of 0.1 eV and no vibrational terms. r²SCAN relaxed the atoms to about 0.025 eV/Å, and ran climbing-image elastic bands to 0.06, at the one k-point (¼, ¼, ¼) and without the program's default test that a top has only one unstable direction. Its energies are single points with a search for lower electronic states, on a shifted 2×2×2 mesh, with a smooth cutoff centred on 510 eV, and are extrapolated to no smearing. PBEsol and RPBE have the same structures, scaled to the host's volume in that functional, with no relaxation or search of their own, so a very low barrier can come out negative. They start from r²SCAN's state, or for a foreign guest from V to Ni afresh, with a moment on it.", "search": "The learned potential PET-MAD-S 1.6 let the guest fall, up to six times, to any lower state that it found within 2 Å or behind a barrier under 0.3 eV. It then pulled it in up to 16 directions until it rested in a well 2 Å or more away, and relaxed up to six of those paths. r²SCAN ran up to four of the lowest. From r²SCAN's start, another learned potential then made bands to up to 32 points around the guest, and r²SCAN ran up to three of the lowest. Where r²SCAN met a lower start, both searches proposed again from there, for up to six rounds in all. r²SCAN's lowest band from the last start that moves the guest 1.8 Å or more is given, with any that ends in a well preferred.", "definitions": "The solution energy is the cell's with the guest, less the host's and that of an atom of the guest's element. Where the host relaxed to a lower state once the guest was taken out, that state is the reference (host_settled_by_eV). The barrier is the path's top over its start, and the top over the element is the sum of those two. Any settling of the glass along the path counts in its top and end. An element's reference is its crystal, relaxed in each functional: black P, which swells by over 30% in RPBE. A rate is (kT/h) exp(−barrier/kT), with that prefactor assumed, for a guest that is already at the start. It ignores the hop back, and so is no rate of diffusion. Neighbours lie within 0.45 Å of the sum of the two covalent radii. Charges and volumes are Bader's, and are null where the program warned of unstable basins at or beside the guest, and for Be, whose charges proved erratic. Moments are Hirshfeld's, and in a host that is otherwise no magnet a small one on the cell alone may be an artefact. atoms_near lists those within 3.6 Å of the guest, by their x, y and z from it in Å. band is at the one k-point, and gives each image's distance of the guest from its start in Å, and its energy in eV. Of the other bands, an unfinished one was usually stopped as too high, so its top is no saddle, and one to no well ends under 0.05 eV below its top. band's_warnings are the program's own codes. estimated_change_at_a_relaxed_volume_eV comes from the pressures and the bulk modulus, and isn't included in any value.", "lab_check": "This missed its check. It rests on three loose measurements of Cu's activation energy, with a mark of 25% on average. The last probably includes the energy of solution, and our mean top over the element is 58% under it. We found no value that we could use for amorphous Ta–N, Ta–Si–N, Ti–Si–N, W–N or a carbide. In 32 scored cases in metallic glasses the same barrier was on average 53% off, and too low in all. So these single hops' barriers and rates shouldn't be taken for those of long-range diffusion. No solution energy was checked.", "known_errors": "Sites differ, so in nitrides and carbides a case's mean solution energy has a standard error of about 0.24 eV (34% of its typical size), and its mean barrier one of 0.23 eV (18%). In other hosts those are 0.16 eV (26%) and 0.18 eV (16%). A missed path leaves a barrier too high, and a missed site leaves a solution energy too high and usually its barrier too low. A settling of the glass that no run exposed counts as binding, and leaves a solution energy too low. The later rounds of the search lowered the first round's top by over 0.1 eV in 161 of 791 voids. In 5% of hops the motion across the top is chiefly the host's, so the barrier of the guest's own step may differ. In 15 cases, a search twice as hard from another seed moved 90 solution energies by a mean of 0.24 eV (31% of their mean size): 22 down and 14 up by over 0.1 eV, and at worst by 2.0. It moved 88 barriers by a mean of 0.29 eV (22% of their mean size): 22 down and 24 up by over 0.1 eV, and at worst by 2.5. It moved those 15 cases' mean barriers by a mean of 0.16 eV (12% of their mean size). Going from the one k-point to the mesh moved 1309 barriers of voids and vacancies by a mean of 0.05 eV (5% of their mean size), and a 3×3×3 mesh then moved 16 voids' barriers by a mean of 0.02 eV (1% of their mean size). VASP's r²SCAN, on the same structures, differed from 23 barriers by a mean of 0.005 eV (0.5% of their mean size). The test of a top's order left 13 voids' barriers unchanged, 12 of them in metallic glasses. Three more, in trial cells of nitrides, gave no comparison, as the repeat found a lower start. No larger cell was tried.", "the_host": {"cells": "3 periodic cells with no surface, chosen from four or five for a low energy and no strong Bragg peak, though so small a cell can be partly ordered or demixed. Learned potentials quenched them from the melt (NEP89, under 1 GPa, at about 100 K/ps; PET-MAD-S 1.6 at about 200 K/ps), with springs to keep hot anions from pairing. The learned PET-MAD-S 1.6 annealed each briefly and kept whichever of 500 or more local disturbances, swaps of unlike atoms among them, lowered it, and r²SCAN relaxed it to about zero stress. Such a glass can still settle further, and a deposited film can be more porous, less pure or crystalline.", "atoms_in_a_cell": {"N": 56, "Nb": 56}, "in_r²SCAN_without_spin": {"density_g_cm3": 7.47, "one_cell's_rough_bulk_modulus_GPa": 240, "states_at_the_Fermi_level_per_eV_and_atom": 0.36, "mean_Bader_charges_e": {"N": -1.64, "Nb": 1.64}}}, "over_the_voids": {"solution_energy_eV": {"count": 6, "mean": {"PBEsol": 0.58, "RPBE": 0.88}, "r²SCAN's_range": [-0.32, 1.55], "r²SCAN's_standard_error": 0.29, "methods'_agreement_beyond_0.05_eV": {"on_each_member's_sign": {"agree": 5, "disagree": 0, "too_close_to_tell": 1}, "on_each_pair's_order": {"agree": 13, "disagree": 1, "too_close_to_tell": 1}}}, "barrier_eV": {"count": 6, "mean": {"r²SCAN": 1.26, "PBEsol": 1.13, "RPBE": 1.19}, "r²SCAN's_standard_error": 0.23, "methods'_agreement_beyond_0.05_eV": {"on_each_member's_sign": {"agree": 6, "disagree": 0}, "on_each_pair's_order": {"agree": 14, "disagree": 0, "too_close_to_tell": 1}}}, "top_over_the_element_eV": {"count": 6, "mean": {"r²SCAN": 2.02, "PBEsol": 1.71}, "r²SCAN's_range": [1.36, 3.34], "r²SCAN's_standard_error": 0.29, "methods'_agreement_beyond_0.05_eV": {"on_each_member's_sign": {"agree": 6, "disagree": 0}, "on_each_pair's_order": {"agree": 11, "disagree": 1, "too_close_to_tell": 3}}}}, "voids": [{"cell": 1, "solution_energy_eV": {"r²SCAN": 1.55, "PBEsol": 1.24, "RPBE": 1.69}, "barrier_eV": {"r²SCAN": 1.79, "PBEsol": 1.48, "RPBE": 1.8}, "top_over_the_element_eV": {"r²SCAN": 3.34, "PBEsol": 2.72, "RPBE": 3.49}, "end_over_start_eV": {"r²SCAN": 1.29, "PBEsol": 1.1, "RPBE": 1.34}, "log10_of_the_hop's_rate_per_s": {"100 °C": {"r²SCAN": -11.3, "PBEsol": -7.0, "RPBE": -11.4, "spread": 4.4}, "400 °C": {"r²SCAN": -0.3, "PBEsol": 2.1, "RPBE": -0.3, "spread": 2.4}}, "in_r²SCAN": {"start's_distance_from_the_void_Å": 0.4, "at_the_start": {"neighbours": {"N": {"count": 2, "shortest_Å": 1.7, "mean_Å": 1.74}, "Nb": {"count": 8, "shortest_Å": 2.55, "mean_Å": 2.79}}, "charge_e": 0.64, "volume_Å³": 11.9, "moment_μB": 0.0}, "host_atoms_displaced_over_1_Å_at_the_start": {}, "rise_in_the_cell's_pressure_on_insertion_GPa": 1.47, "estimated_change_at_a_relaxed_volume_eV": {"solution_energy": -0.04, "barrier": 0.03}, "at_the_top": {"neighbours": {"N": {"count": 3, "shortest_Å": 1.7, "mean_Å": 1.78}, "Nb": {"count": 5, "shortest_Å": 2.39, "mean_Å": 2.81}}, "charge_e": 1.47, "volume_Å³": 10.6, "moment_μB": 0.0}, "moving_most_across_the_top": "the guest", "at_the_end": {"neighbours": {"N": {"count": 3, "shortest_Å": 1.65, "mean_Å": 1.69}, "Nb": {"count": 3, "shortest_Å": 2.35, "mean_Å": 2.71}}, "charge_e": 2.16, "volume_Å³": 7.9, "moment_μB": 0.0}, "jump_Å": 2.14, "neighbours_left_behind": 7, "other_atoms_that_moved_over_1_Å": ["Nb 1.8", "N 1.3"], "band": [[0.0, 0.0], [0.3, 0.25], [0.8, 1.03], [1.1, 1.59], [1.4, 1.75], [1.7, 1.85], [2.1, 1.35]], "other_bands'_tops_eV": ["1.99", "2.43", "2.20 (unfinished)", "2.98 (unfinished)"], "moved_with_spin": false, "rise_in_the_cell's_pressure_from_start_to_top_GPa": -0.79}}, {"cell": 1, "took_the_site_of_a_host_atom": "N", "solution_energy_eV": {"PBEsol": 0.69}, "barrier_eV": {"RPBE": 0.97}, "top_over_the_element_eV": {"PBEsol": 1.87, "RPBE": 1.88}, "end_over_start_eV": {"PBEsol": 0.1, "RPBE": 0.11}, "log10_of_the_hop's_rate_per_s": {"100 °C": {"r²SCAN": -3.0, "PBEsol": -3.1, "RPBE": -0.2, "spread": 2.9}, "400 °C": {"r²SCAN": 4.3, "PBEsol": 4.3, "RPBE": 5.9, "spread": 1.6}}, "in_r²SCAN": {"start's_distance_from_the_void_Å": 1.6, "at_the_start": {"neighbours": {"Nb": {"count": 5, "shortest_Å": 2.33, "mean_Å": 2.49}}, "charge_e": -1.17, "volume_Å³": 18.6, "moment_μB": 0.0, "atoms_near": "Nb -1.35 -1.35 1.34; Nb 1.51 1.82 -0.49; Nb 1.76 -1.04 1.32; Nb -1.70 1.16 -1.49; Nb -0.28 1.33 2.34; N 0.11 2.69 0.86; N -0.03 2.21 -1.83; N -1.10 -0.49 -2.65; N 0.19 -0.91 2.86; N 1.52 -2.54 -0.53; N 3.09 0.44 0.28; N -2.14 0.34 2.37; N -2.16 -2.42 -0.35; Nb 2.87 -0.70 -1.55; Nb 0.64 0.71 -3.21; N -2.52 2.48 0.03; N -0.24 -3.22 1.56"}, "host_atoms_displaced_over_1_Å_at_the_start": {"N": 1}, "rise_in_the_cell's_pressure_on_insertion_GPa": 2.68, "estimated_change_at_a_relaxed_volume_eV": {"solution_energy": -0.13, "barrier": -0.18}, "at_the_top": {"neighbours": {"Nb": {"count": 6, "shortest_Å": 2.41, "mean_Å": 2.52}}, "charge_e": -1.31, "volume_Å³": 18.3, "moment_μB": 0.0}, "moving_most_across_the_top": "the guest", "at_the_end": {"neighbours": {"Nb": {"count": 6, "shortest_Å": 2.39, "mean_Å": 2.51}}, "charge_e": -1.34, "volume_Å³": 18.1, "moment_μB": 0.0}, "jump_Å": 3.9, "neighbours_left_behind": 4, "other_atoms_that_moved_over_1_Å": ["Nb 1.5"], "band": [[0.0, 0.0], [0.3, 0.76], [0.3, 0.49], [0.2, 0.47], [0.5, 0.31], [0.9, 0.58], [1.7, 0.89], [2.1, 1.07], [2.7, 1.17], [3.7, 0.63], [3.9, 0.26]], "other_bands'_tops_eV": ["1.93 (unfinished)", "1.93 (unfinished)", "2.05 (unfinished)"], "moved_with_spin": false, "rise_in_the_cell's_pressure_from_start_to_top_GPa": 1.49}}, {"cell": 2, "solution_energy_eV": {"r²SCAN": 0.71, "PBEsol": 0.7, "RPBE": 1.01}, "barrier_eV": {"r²SCAN": 0.86, "RPBE": 0.83}, "top_over_the_element_eV": {"r²SCAN": 1.57, "PBEsol": 1.34, "RPBE": 1.85}, "end_over_start_eV": {"r²SCAN": 0.11, "PBEsol": 0.07, "RPBE": 0.11}, "log10_of_the_hop's_rate_per_s": {"100 °C": {"r²SCAN": 1.2, "PBEsol": 4.3, "RPBE": 1.6, "spread": 3.1}, "400 °C": {"r²SCAN": 6.7, "PBEsol": 8.4, "RPBE": 6.9, "spread": 1.7}}, "in_r²SCAN": {"start's_distance_from_the_void_Å": 2.6, "at_the_start": {"neighbours": {"N": {"count": 1, "shortest_Å": 1.9, "mean_Å": 1.9}, "Nb": {"count": 6, "shortest_Å": 2.47, "mean_Å": 2.61}}, "charge_e": -0.65, "volume_Å³": 18.1, "moment_μB": 0.0, "atoms_near": "N 0.69 1.30 -1.20; Nb -0.01 -2.05 -1.38; Nb 2.34 0.18 -0.92; Nb -1.26 1.47 -1.70; Nb -1.30 1.65 1.52; Nb 1.62 -1.71 1.12; N -2.22 -0.41 1.65; Nb -1.24 -2.28 1.25; N 1.14 -0.81 -2.64; N 0.29 -1.52 2.71; N -1.17 2.94 -0.20; N -2.12 -2.14 -1.03; N 0.39 -3.36 0.35; N 3.32 -0.51 0.76; N -0.29 1.35 3.25; Nb 0.83 3.34 -0.87; Nb -3.51 -0.50 -0.27"}, "host_atoms_displaced_over_1_Å_at_the_start": {"N": 1}, "rise_in_the_cell's_pressure_on_insertion_GPa": 2.36, "estimated_change_at_a_relaxed_volume_eV": {"solution_energy": -0.09, "barrier": 0.07}, "at_the_top": {"neighbours": {"N": {"count": 1, "shortest_Å": 2.02, "mean_Å": 2.02}, "Nb": {"count": 5, "shortest_Å": 2.4, "mean_Å": 2.63}}, "charge_e": -0.44, "volume_Å³": 16.7, "moment_μB": 0.0}, "moving_most_across_the_top": "the guest", "at_the_end": {"neighbours": {"Nb": {"count": 6, "shortest_Å": 2.47, "mean_Å": 2.71}}, "charge_e": -0.84, "volume_Å³": 18.9, "moment_μB": 0.0}, "jump_Å": 2.47, "neighbours_left_behind": 4, "other_atoms_that_moved_over_1_Å": ["N 1.1"], "band": [[0.0, 0.0], [0.1, 0.14], [0.7, 0.53], [1.3, 0.75], [1.7, 0.75], [1.9], [2.2, 0.71], [2.3, 0.45], [2.5, 0.14]], "other_bands'_tops_eV": ["0.91", "0.91", "1.06 (unfinished)", "1.18 (unfinished)", "1.18 (unfinished)", "1.31 (unfinished)"], "moved_with_spin": false, "rise_in_the_cell's_pressure_from_start_to_top_GPa": -1.18}}, {"cell": 2, "doubts": ["Some of these results are doubtful; see the notes after them."], "solution_energy_eV": {"r²SCAN": -0.32, "PBEsol": -0.33, "RPBE": -0.1}, "barrier_eV": {"RPBE": 1.91}, "top_over_the_element_eV": {"r²SCAN": 1.75, "PBEsol": 1.7, "RPBE": 1.81}, "end_over_start_eV": {"r²SCAN": 1.13, "PBEsol": 1.15, "RPBE": 0.95}, "log10_of_the_hop's_rate_per_s": {"100 °C": {"r²SCAN": -15.0, "PBEsol": -14.5, "RPBE": -12.9, "spread": 2.1}, "400 °C": {"r²SCAN": -2.3, "PBEsol": -2.1, "RPBE": -1.2, "spread": 1.1}}, "host_settled_by_eV": {"r²SCAN": 0.9}, "in_r²SCAN": {"start's_distance_from_the_void_Å": 2.1, "at_the_start": {"neighbours": {"Nb": {"count": 5, "shortest_Å": 2.46, "mean_Å": 2.56}}, "charge_e": -1.03, "volume_Å³": 19.8, "moment_μB": 0.0}, "host_atoms_displaced_over_1_Å_at_the_start": {"Nb": 1}, "rise_in_the_cell's_pressure_on_insertion_GPa": 1.8, "estimated_change_at_a_relaxed_volume_eV": {"solution_energy": 0.02, "barrier": -0.02}, "at_the_top": {"neighbours": {"Nb": {"count": 6, "shortest_Å": 2.51, "mean_Å": 2.82}}, "charge_e": -1.11, "volume_Å³": 22.1, "moment_μB": 0.0, "atoms_near": "Nb -0.80 -2.01 1.26; Nb 2.12 -1.49 -0.54; Nb -1.48 -1.90 -1.50; Nb 2.36 1.37 -0.89; N -2.68 -0.32 -1.04; N 1.88 -0.18 -2.21; N 1.23 -2.40 1.12; Nb -2.65 1.21 0.26; N 1.16 2.70 0.31; Nb 1.97 -0.80 2.28; N -1.49 1.74 2.20; N -0.62 -0.69 -3.10; N -0.45 -1.03 3.04; Nb -2.18 0.66 -2.62; Nb 0.05 3.21 -1.38"}, "moving_most_across_the_top": "N, 2.9 Å from the guest", "at_the_end": {"neighbours": {"Nb": {"count": 4, "shortest_Å": 2.42, "mean_Å": 2.54}}, "charge_e": -1.2, "volume_Å³": 24.1, "moment_μB": 0.0}, "jump_Å": 2.04, "neighbours_left_behind": 4, "other_atoms_that_moved_over_1_Å": ["N 2.4"], "band": [[0.0, 0.0], [0.5, 0.49], [1.3, 0.47], [0.4, 0.4], [0.0, 0.04], [0.4, 0.95], [0.9, 1.96], [1.5, 1.52], [1.7, 0.88], [1.9, 0.77], [2.0, 1.01]], "band's_warnings": ["neb_end_point"], "other_bands'_tops_eV": ["2.18", "2.55 (unfinished)", "2.68 (unfinished)", "3.03 (unfinished)", "3.83 (unfinished)"], "moved_with_spin": false, "rise_in_the_cell's_pressure_from_start_to_top_GPa": 0.61}, "notes_on_the_results": {"doubts": ["The host settled by 0.9 eV around this guest, so its cell is no longer quite the one that other guests met."]}}, {"cell": 3, "barrier_eV": {"PBEsol": 0.49, "RPBE": 0.66}, "end_over_start_eV": {"r²SCAN": -1.39, "PBEsol": -1.36, "RPBE": -1.24}, "log10_of_the_hop's_rate_per_s": {"100 °C": {"r²SCAN": 4.3, "PBEsol": 6.3, "RPBE": 4.0, "spread": 2.3}, "400 °C": {"r²SCAN": 8.4, "PBEsol": 9.5, "RPBE": 8.2, "spread": 1.3}}, "in_r²SCAN": {"start's_distance_from_the_void_Å": 1.4, "at_the_start": {"neighbours": {"N": {"count": 1, "shortest_Å": 1.73, "mean_Å": 1.73}, "Nb": {"count": 5, "shortest_Å": 2.5, "mean_Å": 2.68}}, "charge_e": 0.06, "volume_Å³": 16.2, "moment_μB": 0.0, "atoms_near": "N 0.65 1.50 0.56; Nb -1.31 2.13 -0.05; Nb 1.72 -1.03 -1.50; N 0.39 -2.41 -0.59; Nb 0.51 0.58 2.41; N 0.21 -0.15 -2.73; Nb -0.65 -2.46 1.15; N -0.42 2.27 -1.91; N -0.73 -1.04 2.74; Nb -2.45 -0.07 1.88; N 2.73 0.86 -1.32; N 2.19 -0.54 2.24; N -1.60 1.82 2.06; Nb 2.72 1.73 0.58; N -2.71 -1.83 0.71; N -3.29 0.87 0.13; Nb 1.41 1.62 -2.69"}, "host_atoms_displaced_over_1_Å_at_the_start": {}, "rise_in_the_cell's_pressure_on_insertion_GPa": 2.21, "estimated_change_at_a_relaxed_volume_eV": {"solution_energy": -0.09, "barrier": 0.06}, "at_the_top": {"neighbours": {"N": {"count": 1, "shortest_Å": 1.77, "mean_Å": 1.77}, "Nb": {"count": 5, "shortest_Å": 2.43, "mean_Å": 2.57}}, "charge_e": -0.08, "volume_Å³": 15.3, "moment_μB": 0.0}, "moving_most_across_the_top": "the guest", "at_the_end": {"neighbours": {"Nb": {"count": 5, "shortest_Å": 2.4, "mean_Å": 2.49}}, "charge_e": -1.16, "volume_Å³": 19.3, "moment_μB": 0.0}, "jump_Å": 2.21, "neighbours_left_behind": 5, "other_atoms_that_moved_over_1_Å": ["N 3.1", "Nb 1.2"], "band": [[0.0, 0.0], [0.1, 0.14], [0.6, 0.61], [1.3, 0.13], [1.2, -0.02], [1.2, -0.13], [1.3, 0.49], [1.3, 0.21], [2.0, -1.09], [2.1, -1.32], [2.2, -1.38]], "other_bands'_tops_eV": ["2.04", "1.07 (unfinished)", "1.36 (unfinished)", "2.23 (unfinished)", "2.55 (unfinished)"], "moved_with_spin": false, "rise_in_the_cell's_pressure_from_start_to_top_GPa": -0.84}}, {"cell": 3, "solution_energy_eV": {"r²SCAN": 0.31, "PBEsol": 0.0, "RPBE": 0.28}, "barrier_eV": {"r²SCAN": 1.05, "PBEsol": 0.95, "RPBE": 1.0}, "top_over_the_element_eV": {"r²SCAN": 1.36, "PBEsol": 0.95, "RPBE": 1.29}, "end_over_start_eV": {"r²SCAN": -0.18, "PBEsol": -0.24, "RPBE": -0.29}, "log10_of_the_hop's_rate_per_s": {"100 °C": {"r²SCAN": -1.3, "PBEsol": 0.0, "RPBE": -0.6, "spread": 1.3}, "400 °C": {"r²SCAN": 5.3, "PBEsol": 6.0, "RPBE": 5.6, "spread": 0.7}}, "in_r²SCAN": {"start's_distance_from_the_void_Å": 0.7, "at_the_start": {"neighbours": {"Nb": {"count": 7, "shortest_Å": 2.48, "mean_Å": 2.63}}, "charge_e": -1.21, "volume_Å³": 17.2, "moment_μB": 0.0, "atoms_near": "Nb 0.06 -2.32 0.89; Nb 1.99 0.08 1.50; Nb -0.87 0.15 2.34; Nb -1.27 2.18 0.04; Nb 1.52 1.55 -1.29; N 0.52 -0.13 -2.49; N 1.76 2.10 0.63; N -0.97 -2.46 -1.20; N -2.81 0.73 0.37; Nb -2.57 -1.27 -0.58; Nb 2.14 -1.23 -1.59; N 0.69 -1.25 2.57; N -1.88 -1.77 1.49; N -0.24 2.62 -1.73; N -2.27 -0.31 -2.55; N 3.38 -0.65 -0.11; Nb -1.00 1.22 -3.07"}, "host_atoms_displaced_over_1_Å_at_the_start": {"N": 1, "Nb": 1}, "rise_in_the_cell's_pressure_on_insertion_GPa": 2.24, "estimated_change_at_a_relaxed_volume_eV": {"solution_energy": -0.1, "barrier": -0.03}, "at_the_top": {"neighbours": {"Nb": {"count": 5, "shortest_Å": 2.49, "mean_Å": 2.75}}, "charge_e": -1.15, "volume_Å³": 22.2, "moment_μB": 0.0}, "moving_most_across_the_top": "N, 3.5 Å from the guest", "at_the_end": {"neighbours": {"N": {"count": 1, "shortest_Å": 1.76, "mean_Å": 1.76}, "Nb": {"count": 5, "shortest_Å": 2.3, "mean_Å": 2.42}}, "charge_e": -0.4, "volume_Å³": 15.4, "moment_μB": 0.0}, "jump_Å": 2.61, "neighbours_left_behind": 4, "other_atoms_that_moved_over_1_Å": ["N 1.4", "N 1.4", "Nb 1.4", "N 1.1"], "band": [[0.0, 0.0], [0.3, 0.74], [0.7, 0.81], [1.1, 0.85], [1.2], [1.3, 0.66], [1.6, 0.68], [1.8, 0.49], [1.8, -0.11], [1.9, -0.15], [2.6, -0.31]], "other_bands'_tops_eV": ["2.51 (unfinished)", "2.55 (unfinished)", "2.60 (unfinished)"], "moved_with_spin": false, "rise_in_the_cell's_pressure_from_start_to_top_GPa": 0.36}}], "run_times": ["a search for paths on the learned potential PET-MAD-S 1.6 (113 atoms): 6,141 s on 16 vCPUs (AMD EPYC).", "r²SCAN relaxations and elastic bands in our DFT code, for a guest in a void, 16 runs (113 atoms): 33 to 104 s each on one H100.", "searches for saddles and their ends with a learned potential, and not DFT, 8 runs (113 atoms): 45 to 132 s each on one shared H100.", "searches for lower electronic states, and single points in r²SCAN, PBEsol and RPBE, in our DFT code, 7 runs (112 to 113 atoms): 29 to 83 s each on one H100.", "a search for paths on the learned potential PET-MAD-S 1.6, 2 runs (113 atoms): 1,627 to 4,216 s each on 4 vCPUs (AMD EPYC, Intel Xeon).", "r²SCAN relaxation of an element's crystal in our DFT code (4 atoms): 27 s on 8 vCPUs (AMD EPYC).", "PBEsol relaxation of an element's crystal in our DFT code (4 atoms): 21 s on 8 vCPUs (AMD EPYC).", "RPBE relaxation of an element's crystal in our DFT code (4 atoms): 36 s on 8 vCPUs (AMD EPYC).", "searches for lower electronic states, and single points in r²SCAN, PBEsol and RPBE, in our DFT code, 3 runs (112 atoms): 28 to 33 s each on one H200."]}